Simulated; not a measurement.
{"formula": "FeO(OH)", "space_group": "Cmc2_1", "property": "electronic permittivity and Born charges", "method": {"name": "HSE06 perturbation theory, with the ions held, on the structure from r²SCAN+U+rVV10 (U = 2.5 eV on Fe), in its magnetic order and averaged over that order's domains", "program": "dft", "known_error": "In our tests of HSE06 on 15 magnetic insulators, beside four in which it gave no value or didn't finish, the electronic permittivity was typically 6% from the measured one, and no crystal's mean error was much over 10%, except in two compounds of Eu, whose values were 20 and 51% too high, but no tested crystal was molecular or hydrogen-bonded or was made of layers or chains."}, "notes": ["The indices and the reflectance, at normal incidence, hold well below the gap and above the vibrations, and the polarisability is by Clausius and Mossotti's relation. A single permittivity is a mean over directions, and the single index and the reflectance follow from the mean electronic permittivity. The principal indices are listed lowest first, and the birefringence is their spread.", "Tensors have x along a and y in the plane of a and b, and a Born tensor is that of the atom at its site's listed position, with a row for each direction of the field. An element's sites are numbered in the structure's order.", "The structure's stability wasn't tested in HSE06.", "The remaining notes are on the crystal's structure and ground state.", "A real form can lie above another if it is made at high pressure or temperature. DFT can also misrank two forms, as r²SCAN puts rutile above anatase, and hcp Co above bcc.", "In our tests on oxides, the gap in r²SCAN with a U missed measured ones by 0.5 eV on average, and was about as often too wide as too narrow.", "r²SCAN+U+rVV10 can choose the wrong magnetic order, or give one to a crystal that really has none."], "caution": "The crystal's structure or ground state is in some doubt; see the notes after the results.", "structure": {"cell": {"a": 3.063, "b": 12.39, "c": 3.882}, "sites": [["Fe", "4a", 0, 0.1765, 0], ["O", "4a", 0, 0.2093, 0.4994], ["O", "4a", 0, 0.429, 0.5034], ["H", "4a", 0, 0.4821, 0.3098]], "relaxed_in": "r²SCAN+U+rVV10 (U = 2.5 eV on Fe)", "starting_structure": "a measured one from the Crystallography Open Database"}, "values": {"electronic_permittivity": 4.37, "refractive_index": 2.09, "principal_refractive_indices": [1.902, 2.055, 2.294], "birefringence": 0.392, "reflectance_below_the_gap": 0.124, "electronic_polarisability_Å3_per_formula_unit": 4.65, "electronic_permittivity_tensor": [[4.23, 0, 0], [0, 3.62, 0], [0, 0, 5.26]], "born_charges_e": [{"site": "Fe", "mean": 3.56, "tensor": [[3.95, 0, 0], [0, 2.62, 0.01], [0, 0.03, 4.1]]}, {"site": "O1", "mean": -2.37, "tensor": [[-2.21, 0, 0], [0, -1.37, 0.01], [0, 0, -3.53]]}, {"site": "O2", "mean": -1.99, "tensor": [[-1.95, 0, 0], [0, -2.52, 0.09], [0, 0.04, -1.51]]}, {"site": "H", "mean": 0.81, "tensor": [[0.21, 0, 0], [0, 1.27, -0.95], [0, -0.56, 0.94]]}]}, "measured": ["Measured: refractive index 2.2 (lepidocrocite, γ, at 589 nm, middle principal value).", "Measured: refractive index 1.94 (lepidocrocite, γ, at 589 nm, least principal value).", "Measured on FeO(OH) (goethite, Pnma): size of the birefringence 0.14 (at 589 nm, gamma minus alpha).", "Measured on FeO(OH) (goethite, Pnma): size of the birefringence 0.14 (at 589 nm)."], "ground_state": {"method": "r²SCAN+U+rVV10", "program": "dft", "energy_above_hull_meV_per_atom": 31, "magnetic_order": "antiferromagnetic"}, "notes_on_the_results": {"notes": ["Light that passes straight through the layers has indices of 2.055 and 2.294, which differ by 0.239.", "The remaining notes are on the crystal's structure and ground state.", "An atom of Fe has a shortest bond of 1.98 Å, against 1.81 in the starting structure. So it may have ended in a higher spin state than the real crystal's, and then the structure, moments and gap aren't the real one's.", "The crystal lies 31 meV per atom above another structure of this formula, a measured one (COD 2211652) in space group Pnma."]}, "run_times": {"this_property": ["HSE06 single point (16 atoms, 36 k-points, spin-polarised): 25 s on 16 vCPUs (Intel Xeon).", "HSE06 DFPT permittivity and Born charges with their ground state (16 atoms, 36 k-points, further k-points of its own for the field's response, spin-polarised): 6.1 min on 16 vCPUs (Intel Xeon).", "Together these used 1.7 vCPU-hours."]}}